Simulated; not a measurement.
{"series": "Guests as interstitials at the Σ9 (221)[1-10] symmetric tilt boundary of NiAl (CsCl type)", "what_changes": "the guest", "about": "These values are gathered from the members' own records, and the series may have further members that aren't given here. A pair of members is compared in the methods that have both. The methods disagree on it if two put it in opposite orders, each by more than any stated margin, and it's otherwise too close to tell if one is within that margin. Signs are counted likewise. A percentage is null where the mean size is within the margin. Agreement between methods doesn't show that they're right.", "quantities": [{"quantity": "segregation energy, in eV: the guest's lowest form at the boundary less its lowest in the bulk, so negative where it's bound", "methods_and_checks": ["r²SCAN relaxations, from a learned potential's search, with the other methods as single points on those structures, scaled to their own lattices. They're at 0 K, with one guest in a small periodic cell. A guest is kept to its named sort of site, in the bulk too, though it may prefer another. In our tests on 6 cases in conducting compounds, twice the area moved the lowest segregation energy by 0.03 eV on average (3% of the mean size, and at most 0.05 eV), and the change in the work of separation by 0.02 eV on average (2% of the mean size, and at most 0.03 eV). Harder searches on other potentials found a form over 0.05 eV lower, in the bulk or at the boundary, in 1 of 20 random cases, and on the faces in 1 of 20. The wider cells were of NiAl, RuAl and TiN, the searches were in those, ZrN and TaN, and neither had a silicide or an antisite. An added guest in a conducting compound has many forms. Too few measurements could be compared to pass or fail our segregation energies in conducting compounds. Against the only one, a loosely measured free energy in NiAl, r²SCAN bound the guest too strongly, by 438% of the measured size."], "members": [{"member": "H as an interstitial", "r²SCAN": -0.57, "PBEsol": -0.53, "RPBE": -0.52}, {"member": "B as an interstitial", "r²SCAN": -1.97, "PBEsol": -1.93, "RPBE": -1.66}, {"member": "C as an interstitial", "r²SCAN": -1.14, "PBEsol": -1.06, "RPBE": -0.98}, {"member": "N as an interstitial", "r²SCAN": -1.35, "PBEsol": -1.28, "RPBE": -1.21}, {"member": "O as an interstitial", "r²SCAN": -2.0, "PBEsol": -1.84, "RPBE": -1.77}, {"member": "F as an interstitial", "r²SCAN": -2.27, "PBEsol": -2.24, "RPBE": -2.11}], "agreement": {"margin": 0.05, "all methods": {"on_each_member's_sign": {"agree": 6, "disagree": 0}, "on_each_pair's_order": {"agree": 14, "disagree": 1}}, "PBEsol against r²SCAN": {"on_each_member's_sign": {"agree": 6, "disagree": 0}, "on_each_pair's_order": {"agree": 14, "disagree": 0, "too_close_to_tell": 1}, "mean_difference": 0.07, "mean_absolute_difference_as_percent_of_the_mean_size": 4.5, "mean_absolute_difference_in_changes_between_members_as_percent_of_their_mean_size": 6.8}, "RPBE against r²SCAN": {"on_each_member's_sign": {"agree": 6, "disagree": 0}, "on_each_pair's_order": {"agree": 14, "disagree": 0, "too_close_to_tell": 1}, "mean_difference": 0.175, "mean_absolute_difference_as_percent_of_the_mean_size": 11.3, "mean_absolute_difference_in_changes_between_members_as_percent_of_their_mean_size": 13.4}}}, {"quantity": "change in the ideal work of separation, in eV for each guest, when the boundary is parted into two free faces, with the guest in its lowest form on or just under either face", "methods_and_checks": ["r²SCAN relaxations, from a learned potential's search, with the other methods as single points on those structures, scaled to their own lattices. They're at 0 K, with one guest in a small periodic cell. A guest is kept to its named sort of site, in the bulk too, though it may prefer another. In our tests on 6 cases in conducting compounds, twice the area moved the lowest segregation energy by 0.03 eV on average (3% of the mean size, and at most 0.05 eV), and the change in the work of separation by 0.02 eV on average (2% of the mean size, and at most 0.03 eV). Harder searches on other potentials found a form over 0.05 eV lower, in the bulk or at the boundary, in 1 of 20 random cases, and on the faces in 1 of 20. The wider cells were of NiAl, RuAl and TiN, the searches were in those, ZrN and TaN, and neither had a silicide or an antisite. An added guest in a conducting compound has many forms. Too few measurements could be compared to pass or fail our changes to cohesion in conducting compounds. r²SCAN had the right sign for 0 of 2 guests that mechanical tests find to strengthen NiAl's boundaries, or for 2 of 2 with the guest left where the cut finds it. No other compound was checked."], "members": [{"member": "H as an interstitial", "r²SCAN": -0.93, "PBEsol": -0.81, "RPBE": -0.82}, {"member": "B as an interstitial", "note": "A form that counts on the faces moves three or more of the host's atoms by over 0.6 Å in this narrow cell, so its energy may depend on the coverage. ", "r²SCAN": -2.13, "PBEsol": -2.09, "RPBE": -1.73}, {"member": "C as an interstitial", "r²SCAN": -1.4, "PBEsol": -1.28, "RPBE": -1.17}, {"member": "N as an interstitial", "note": "In a form that counts on the faces, the pushed Ni atom lies 4.4 Å from the guest. So they're nearly two separate defects, which may gain more by parting further than was allowed. In r²SCAN, on the faces, the final single point has forces of up to 0.29 eV/Å, so the form may lie somewhat lower. ", "r²SCAN": -1.05, "PBEsol": -0.91, "RPBE": -0.94}, {"member": "O as an interstitial"}, {"member": "F as an interstitial", "r²SCAN": -2.43, "PBEsol": -2.31, "RPBE": -2.48}]}]}